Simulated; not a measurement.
{"formula": "K3NaHf2Se6", "space_group": "C2/m", "property": "spin–orbit splittings at the band edges", "method": {"name": "r²SCAN with spin–orbit coupling", "program": "dft", "known_error": "In our tests on 11 semiconductors with no atom heavier than tellurium, r²SCAN's split-off energies were typically 5% under the measured ones (in Carrier and Wei, arXiv:cond-mat/0403409), while its gaps are usually too narrow, and its spin splittings have had only one test against measurement (Sakano et al., arXiv:1205.3005)."}, "notes": ["The bands, and so the gap, were made self-consistent with spin–orbit coupling, with no atom moved.", "The crystal has an inversion, which with time reversal keeps every level twofold, so no band's spins are split.", "Coordinates of k are in the reciprocal axes of the conventional cell.", "The remaining notes are on the crystal's structure and ground state.", "The gap in r²SCAN+rVV10 is typically 20 to 30% too narrow, by our tests.", "With spin–orbit coupling a gap in r²SCAN+rVV10 is usually too narrow, so it needn't be nearer the real one than the gap without."], "caution": "Some of these results are doubtful; see the notes after them.", "structure": {"cell": {"a": 6.997, "b": 12.127, "c": 7.838, "beta": 107.31}, "sites": [["K", "2a", 0, 0, 0], ["K", "4g", 0, 0.3445, 0], ["Na", "2d", 0, 0.5, 0.5], ["Hf", "4h", 0, 0.1681, 0.5], ["Se", "4i", 0.2051, 0, 0.6969], ["Se", "8j", 0.251, 0.1813, 0.2977]], "relaxed_in": "r²SCAN+rVV10", "starting_structure": "a calculated one from the Open Quantum Materials Database"}, "values": {"r²SCAN_gap_without_the_coupling_eV": 2.14, "r²SCAN_gap_with_the_coupling_eV": 1.99, "valence_top_at": "Γ", "conduction_bottom_at": "zone-boundary point k = (0, 1, 0)", "valence_spin_splitting_meV": 0, "valence_spin_splitting_coefficient_α_eV_Å": 0, "conduction_spin_splitting_meV": 0, "conduction_spin_splitting_coefficient_α_eV_Å": 0}, "ground_state": {"method": "r²SCAN+rVV10", "program": "dft", "energy_above_hull_meV_per_atom": 0, "magnetic_order": "none"}, "notes_on_the_results": {"notes": ["Without the coupling, the valence edge at Γ has three levels within 355 meV. With it, the second pair of levels there lies 186 meV lower than the first, and the third 643 meV lower. The closest fit to one threefold level has a split-off energy of 457 meV. That doesn't count as a value, since levels so far apart may be unrelated, and fit by chance.", "Without the coupling, the conduction edge isn't a threefold level that lies clear of the other bands, so it gets no split-off energy."]}, "run_times": {"this_property": ["r²SCAN single point, 2 runs (12 atoms): 8 s (30 k-points) and 17 s (135 k-points) on 4 vCPUs (Intel Xeon).", "r²SCAN single point with band energies (12 atoms, 30 k-points, bands at 77 k-points): 16 s on 16 vCPUs (Intel Xeon).", "r²SCAN single point with band energies (12 atoms, 30 k-points, bands at 10 k-points): 10 s on 4 vCPUs (Intel Xeon).", "r²SCAN+SOC single point with band energies (12 atoms, 30 k-points, with a search for the band edges over many further k-points): 25 s on 16 vCPUs (Intel Xeon).", "Together these used 13 vCPU-minutes."]}}